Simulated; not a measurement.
{"formula": "MgBe2S3", "space_group": "Cc", "property": "point defect", "of": {"defect": "Ho on Mg's site"}, "method": {"name": "r²SCAN supercell at one k-point, searched from several starting structures in PBEsol, corrected for its size, and set against HSE06's band edges, with the 4f electrons of Ho held in the core, as many as Ho³⁺ has", "program": "VASP 6.6.1, with our DFT code for the band edges and the permittivity, and pydefect 0.10.1 for the correction", "known_error": "This sort of defect wasn't checked systematically, but donors' levels deeper than 0.1 eV were 0.4 eV from measured ones on average, and anion vacancies' 0.6 eV; any level at which the 4f shell of Ho gains or loses an electron is missing, and so is any charge that needs one; formation energies were 0.5 eV off for Schottky and Frenkel pairs, nearly all in halides, and a like calculation of neutral oxygen vacancies was 0.8 eV off."}, "notes": ["Charges from +1 to −3 were calculated, in a supercell of 48 atoms whose images lie 9.5 Å apart. There, at one mean-value k-point, away from Γ, VASP relaxed 23 defect structures with PBEsol, and then, with r²SCAN, the best at each charge that the defect held. A relaxation stops, often at its first step in the second functional, once it is predicted to gain under 4 meV more in the first or 8 meV in the second, and that gain is counted. One that runs out of steps may have up to 50 meV left. The size correction (after Kumagai and Oba) uses a static permittivity of 7.2 to 7.5 by axis.", "The 4f electrons of Ho are held in the core, so any band edge, level or trapping that they would bring is left out.", "The remaining notes are on the crystal's structure and ground state.", "The gap in r²SCAN is typically 20 to 30% too narrow, by our tests."], "caution": "Some of these results are doubtful; see the notes after them.", "values": {"host_band_gap_eV": 4.12, "stable_charges": [1, 0], "further_charges_may_be_stable": true, "transition_levels": [{"charges": "+1/0", "above_valence_band_eV": 3.4, "below_conduction_band_eV": 0.72}], "formation_energy_with_fermi_level_at_valence_band_top_eV": {"+1": -0.97, "0": 2.42, "-1": 6.82}, "formation_energy_with_fermi_level_in_mid_gap_eV": 1.08, "growth_for_these_energies": {"favours_the_defect": "most", "chemical_potentials_from_elements_at_0_K_eV": {"Ho": -2.41, "Mg": -0.94}, "in_equilibrium_with": ["the phases into which the crystal would decompose, in its place", "solid BeS from the Materials Project", "solid MgS from the Materials Project", "solid HoBe₁₃ from the Materials Project", "solid Ho₂S₃ (structure by analogy)"]}, "unpaired_electrons_outside_4f_shells": {"+1": 0, "0": 1}, "capture_of_a_carrier": {"charge_before": 0, "captures": "hole", "zero_phonon_line_eV": 3.4, "relaxation_energy_eV": 0.57, "mean_phonon_energy_meV": 41, "huang_rhys_factor": 14.0, "classical_barrier_to_nonradiative_capture_eV": 3.52, "emission_peak_if_radiative_eV": 2.83, "emission_width_at_300_K_eV": 0.44}}, "structure": {"cell": {"a": 6.264, "b": 10.977, "c": 6.203, "beta": 108.31}, "sites": [["Mg", "4a", 0, 0.0883, 0], ["Be", "4a", 0.0028, 0.4168, 0.994], ["Be", "4a", 0.4956, 0.243, 0.9931], ["S", "4a", 0.3538, 0.3978, 0.0944], ["S", "4a", 0.3583, 0.2302, 0.627], ["S", "4a", 0.4072, 0.0803, 0.1303]], "relaxed_in": "r²SCAN", "starting_structure": "a calculated one from the Alexandria database"}, "ground_state": {"method": "r²SCAN", "program": "our DFT code", "energy_above_hull_meV_per_atom": 66, "magnetic_order": "none"}, "notes_on_the_results": {"notes": ["Aligned by the mean electrostatic potential, HSE06's valence-band top lies 0.44 eV below r²SCAN's, and its conduction-band bottom 0.06 eV above r²SCAN's, whose gap is 3.61 eV with the supercell's settings. Unless it is said below, a deep level stays put while those edges move, so its depth changes by that edge's shift.", "At the level (+1/0) the electron is localised on a single Ho (one with 4 S neighbours), though it is at the point of spreading. Its energy is taken from the orbital that it fills, in the distorted cell with that orbital empty, since r²SCAN would spread it out, and moves with the conduction-band bottom from r²SCAN to HSE06. It isn't known whether the defect can turn negative, since no starting structure put a second electron into the first one's distortion.", "At a charge of +1, it has 4 S at 2.56 to 2.59 Å, where Mg had 4 S at 2.40 to 2.43 Å. At a charge of 0 the defect has the localised electron. 66% of its orbital is on one Ho. The Ho's 4 bonds to S, of 2.56 to 2.59 Å, change by between −0.02 and +0.09 Å. The Ho moves 0.24 Å relative to those neighbours.", "At a charge of −1 it or the atoms near it can rearrange, but the best such structure that was found misses being stable by 0.28 eV where it comes nearest: it has 4 S at 2.55 to 2.66 Å and 1 Be at 2.77 Å, where Mg had 4 S at 2.40 to 2.43 Å, and one Be atom has moved 0.9 Å towards the defect's site.", "These energies put the crystal 66 meV per atom above its competing phases of other formulas, so it is taken as level with them, which narrows the chemical potentials' range or fixes them.", "At a charge of 0 the defect can capture a hole from the valence-band top, which frees 3.40 eV. The atoms then move, by 3.8 amu^½ Å in mass-weighted distance, and give 0.57 eV to phonons, so the emission peaks at 2.83 eV. Of that relaxation, 0.17 eV is the correction for the cell's size, mostly for the ions' polarisation beyond it. The motion and its forces are only those within the cell. By the forces that set off that motion, the phonons' mean energy is 41 meV, and so the Huang–Rhys factor is 14. That makes the band 0.36 eV wide at half its height in the cold, and 0.44 eV at 300 K. The two states' parabolas cross 3.5 eV up, which is the classical barrier to capture without light. Any error in HSE06's gap passes into these energies. Stiff modes rule the phonons' mean energy, so the Huang–Rhys factor is a lower bound. This isn't the light of a transition within Ho's own d or f shells, which wasn't calculated. In our tests in GaN, this method's emission peaks were 0.15 to 0.9 eV too low.", "With the Fermi level at the valence-band top, the formation energy is 11.73 eV at a charge of −2. By these runs that charge is never stable, and in a larger cell the defect may not keep it.", "With the Fermi level less than 0.97 eV above the valence-band top its energy is below zero, so it would form until it had pushed the Fermi level back. No growth is in equilibrium with so unstable a crystal. Its own atoms' chemical potentials are on average 0.07 eV higher than those that are used, and one element's may be many times that, which would shift the formation energies, but not the levels.", "Only the nearest neighbours are listed, so longer bonds may be left out. HSE06 often makes so wide a gap too narrow, by a few tenths of an eV or, in the widest, by over 2 eV, so levels may lie further from one edge or both than is given, and one just inside the true gap may be missed. The edges' error also passes into the formation energies of charged states, and of those with a shallow or localised carrier."]}, "run_times": {"this_property": ["Our DFT code, r²SCAN single point (12 atoms, 60 k-points): 6 s on 4 vCPUs (AMD EPYC).", "Our DFT code, HSE06 single point with band energies (12 atoms, 3×3×3 k-mesh, bands at 2 k-points): 29 s on 16 vCPUs (AMD EPYC).", "Our DFT code, r²SCAN single point with band energies (12 atoms, 108 k-points, bands at 4 k-points): 7 s on 16 vCPUs (Intel Xeon).", "Our DFT code, r²SCAN DFPT Γ-point phonons, permittivity and Born charges with their ground state (12 atoms, 60 k-points, further k-points of its own for the field's response): 31 s on 16 vCPUs (Intel Xeon).", "pydefect, finite-size charge corrections, 34 runs: 2 to 3 s each on 4 vCPUs (Intel Xeon), summing to 70 s.", "Its runs, timed or not, include those on the perfect crystal, and any on an element, but not those behind its hull of competing phases."]}}